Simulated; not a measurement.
{"formula": "NdGeBO5", "space_group": "P2_1/c", "property": "band gap", "method": {"name": "HSE06, without phonons or spin–orbit coupling", "program": "our DFT code"}, "notes": ["Real 4f levels can lie within the gap, and absorb light below it.", "Coordinates of k are in the reciprocal axes of the conventional cell.", "The remaining notes are on the crystal's structure and ground state.", "Nd is calculated as trivalent, with its 4f electrons held in the core, so their moment and levels are left out. Its PAW file is pslibrary's, regenerated with an added f projector that was set by agreement with VASP."], "structure": {"cell": {"a": 4.974, "b": 7.616, "c": 10.059, "beta": 91.95}, "sites": [["Nd", "4e", 0.0057, 0.1085, 0.18], ["Ge", "4e", 0.4728, 0.7342, 0.5757], ["B", "4e", 0.4553, 0.0963, 0.6689], ["O", "4e", 0.2239, 0.5892, 0.528], ["O", "4e", 0.266, 0.6048, 0.8113], ["O", "4e", 0.2985, 0.1596, 0.7963], ["O", "4e", 0.3323, 0.5794, 0.1495], ["O", "4e", 0.3386, 0.2142, 0.5637]], "relaxed_in": "r²SCAN", "starting_structure": "a measured one from the Crystallography Open Database"}, "values": {"band_gap_eV": 6.15, "gap_type": "indirect", "valence_top_at": "zone-boundary point k = (0.5, 0, 0)", "conduction_bottom_at": "Γ", "least_direct_gap_eV": 6.26, "least_direct_gap_at": "Γ"}, "ground_state": {"method": "r²SCAN", "program": "our DFT code", "energy_above_hull_meV_per_atom": 2, "band_gap_eV": 4.98, "magnetic_order_without_4f_moments": "none"}, "notes_on_the_results": {"on_the_method": {"known_error": "In our tests on 19 crystals other than halides to which it gave over 6 eV, HSE06 missed the measured gap, mostly an edge of absorption, by 0.65 eV on average, and was usually too narrow."}}, "run_times": {"this_property": ["Our DFT code, HSE06 single point with band energies (32 atoms, 16 k-points, bands at 4 k-points): 3.1 min on 16 vCPUs (AMD EPYC)."]}}